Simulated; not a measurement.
{"formula": "MgMn2SnO6", "space_group": "R3", "property": "refractive index and optical absorption", "method": {"name": "r²SCAN+U by independent particles, moved to HSE06's gap, without excitons, local fields, phonons or spin–orbit coupling", "program": "dft", "known_error": "We have no test on magnets, and in our tests on 54 other crystals with direct gaps over 1.2 eV, it missed the refractive index measured below the gap by 3% on average."}, "notes": ["In a magnet one shift for all transitions is crude, and those within an ion's own shell, which colour many such crystals, are missing.", "The onsets share the error of HSE06's gap. In our tests on 44 magnetic insulators of 3d metals, HSE06 missed the measured gap, mostly an edge of absorption, by 0.7 eV on average, and was usually too wide.", "Coordinates of k are in the reciprocal axes of the conventional cell.", "The remaining notes are on the crystal's structure and ground state.", "In our tests on oxides, the gap in r²SCAN with a U missed measured ones by 0.5 eV on average, and was about as often too wide as too narrow.", "r²SCAN+U can choose the wrong magnetic order, or give one to a crystal that really has none."], "values": {"refractive_index_at_long_wavelengths": 2.5, "electronic_permittivity": 6.24, "refractive_index_at_589_nm": 3.52, "refractive_index_at_589_nm_by_polarisation": {"across c": 3.28, "along c": 3.97}, "birefringence_at_long_wavelengths": 0.002, "birefringence_at_589_nm": 0.691, "abbe_number": null, "onset_of_direct_absorption_at_1_per_μm_eV": 1.75, "onset_above_band_gap_eV": 0.14, "onset_of_direct_absorption_at_10_per_μm_eV": 1.91, "direct_absorption_at_589_nm_per_μm": 40, "efficiency_of_an_ideal_solar_cell_0.5_μm_thick_by_direct_absorption_percent": 24.8}, "structure": {"cell": {"a": 5.167, "c": 14.057}, "sites": [["Mg", "3a", 0, 0, 0], ["Mn", "3a", 0, 0, 0.2036], ["Mn", "3a", 0, 0, 0.7166], ["Sn", "3a", 0, 0, 0.5102], ["O", "9b", 0.0053, 0.2922, 0.1134], ["O", "9b", 0.0338, 0.6954, 0.2724]], "relaxed_in": "r²SCAN+U (U = 1.7 eV on Mn)", "starting_structure": "a calculated one from the Alexandria database"}, "ground_state": {"method": "r²SCAN+U", "program": "dft", "energy_above_hull_meV_per_atom": 53, "magnetic_order": "ferromagnetic"}, "notes_on_the_results": {"notes": ["Every transition is moved up by 0.86 eV, which makes the least direct gap 1.74 eV, as in HSE06. The band gap in HSE06 is 1.61 eV, and without phonons nothing is absorbed between the two.", "The transition across r²SCAN+U's least direct gap, at the zone-boundary point k = (0.5, 0, 0.5), is weak: its Kane energy 2|p|²/m is 0.30 eV, as a mean over polarisations (0.40 across c and 0.10 along c). The first transition at that point whose mean Kane energy is 1 eV or more lies 0.31 eV higher.", "The polarisations' onsets lie close together: their spread, from where one reaches 1 per μm to where all do, is 0.06 eV.", "Up to 9 eV, the mean ε₂, smoothed, has peaks of 11 at 2.2 eV, 2.8 at 4.4 eV and 4.1 at 6.3 eV.", "Light of 589 nm lies above the direct gap, so the index there is the real part of a complex one, which we haven't tested and which can change fast with the wavelength. The mean index doesn't rise from 656 nm to 486, where it is 3.73 and 1.53, so it has no Abbe number.", "Sunlight (AM1.5G) offers 25.0 mA/cm² above the band gap of 1.61 eV, of which a film 500 nm thick on a mirror, with no reflection at its front, absorbs 20.6 by direct transitions. With only the radiative loss of a perfect absorber with that gap, a film's efficiency would be 24.8%."]}, "run_times": {"this_property": ["HSE06 single point with band energies (10 atoms, 4×4×4 k-mesh, bands at 2 k-points, spin-polarised): 36 s on 16 vCPUs (AMD EPYC).", "r²SCAN+U single point with independent-particle optics, 2 runs (10 atoms, 432 k-points, spin-polarised): 30 s (1 k-point for the optics, 23 empty bands) and 2.0 min (37 empty bands) on 16 vCPUs (AMD EPYC).", "Together these used 50 vCPU-minutes."]}}